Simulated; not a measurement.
{"title": "On SnF₄(001), one Sn atom takes 3 acnac in exchange for the surface's halide", "sort": "ligand exchange", "process": "A model of a step in thermal atomic layer etching. Materials and reagents are varied systematically, so this pair needn't be a known or workable etch.", "surface": "SnF₄(001). The reacting atom is one of the top Sn atoms, chosen for its low coordination. It starts with 6 F as neighbours, of which 2 F are terminal.", "notation": "Each energy is that of its equation's right side less the left, so it's negative where energy is released. What isn't in square brackets is a gas. acnac is 4-iminopent-2-en-2-olate.", "series": [{"series": "On fluorides and fluorinated surfaces, a metal atom takes 3 acnac in exchange for the surface's halide", "what_changes": "the surface", "here": "SnF₄(001)"}, {"series": "On SnF₄(001), one Sn atom takes 3 of an anionic ligand in exchange for the surface's halide", "what_changes": "the ligand", "here": "acnac"}, {"series": "On SnF₄(001), one Sn atom takes one acnac after another", "what_changes": "their number", "here": 3}], "method": {"slab": "The slab was cut from the crystal, at r²SCAN+rVV10's lattice, as a stoichiometric and nonpolar one whose ending the learned potential PET-MAD chose. Both its sides were relaxed in r²SCAN+rVV10 before its lowest atoms were held. For this record DFT relaxed all but the 40 held atoms of the slab's 150 (Sn₃₀F₁₂₀), in a periodic cell of 12.84 by 12.84 Å at 90° (1.65 nm²) that is 30 Å high.", "dft": "Plane-wave PAW DFT in our DFT code, with a cutoff of 570 eV (around which the plane waves fade out), the Γ point alone, Gaussian smearing of 0.02 eV and a dipole correction. Each gas is one molecule in a box, at the same cutoff. Structures were converged on r²SCAN+rVV10's own forces, to 0.03 eV/Å unless a doubt says otherwise, by our optimiser, in which a learned potential only chooses the next point. Each energy is then a single point with a search for lower electronic states, magnetic ones included. The values in HSE06-D3(BJ), rev-vdW-DF2, RPBE and ωB97M-V are such single points on r²SCAN+rVV10's structures, and not those methods' own minima or saddles. RPBE has no dispersion term, so can put a state that dispersion binds, as it does a large adsorbed molecule, far too high.", "search": "Each changed surface was searched with the potential PET-MAD-S 1.6, learned from r²SCAN without spin, with D3(BJ) added, in 480 to 528 relaxations from random starts, short hot dynamics, ligands placed anew and hops of anions. Only forms in which every ligand is whole and bonded to the reacting atom, and no other metal atom has moved by over 1.6 Å, were counted. Those counts include a deeper search, from new starts and with more moves of anions, for the surface with 2 acnac on its Sn atom and 2 F fewer, the surface with 3 acnac on its Sn atom and 3 F fewer and the surface without its Sn atom and 4 F. The vacancy was also searched without the limit on moves, which gained 0.1 eV at most. More starts were then made from these states' forms and their relatives' (with other ligands, or more or fewer, on this slab or a like one), and most were first relaxed and ranked with a second learned potential. Such a start led DFT to the given form of [the surface with 3 acnac on its Sn atom and 3 F fewer]. This record's counts and times leave out that ranking, and the starts that weren't kept. Molecules' shapes and spins were searched with the learned potential OrbMol-v2. DFT relaxed the lowest one or few of each, and its own lowest is given. A lower form may exist.", "crystal": "The bulk crystal is SnF₄ in the space group I4/mmm, relaxed in r²SCAN+rVV10, with a 6×6×7 mesh of k-points."}, "known_errors": ["This sort missed our check against the temperatures at which chlorosilanes and TiCl₄ begin to etch fluoride powders, which tests only an order. Over 17 cases, the energy of an atom's whole removal from one flat face in r²SCAN+rVV10 put 28 of 38 like pairs (74%) in the measured order, where the mark was 75% and chance gives 50%. Those cases rest on seven slabs, and no other ligand or sort of surface was tested.", "A search with twice the effort and another seed led DFT to a form of one of the changed surfaces over 0.1 eV lower in 11 of 46 repeated cases (by up to 1.33 eV). Those repeats were made without any deeper search. On halides, slabs with 1.5 to 2.1 times the atoms changed 12 cases' energies by 0.076 eV on average (2.1% of their mean size), and by at most 0.22. VASP, on the same structures and where it found the same total moments, changed 26 cases' energies by 0.035 eV on average (1.3% of their mean size), and by at most 0.18. A finer k-mesh changed 24 cases' energies by 0.007 eV on average (0.2% of their mean size), and by at most 0.08.", "With two or more ligands on the atom, one search alone can miss a far lower form. ", "Molecules and crystals passed our check of the changes between like cases, against measured or tabulated enthalpies, which include the vibrations that these energies lack. r²SCAN+rVV10's mean errors, with their shares of the enthalpies' mean size, were 0.17 eV (5%) for 19 sublimations of halides, 0.10 eV (9%) for 13 gaseous dimers and adducts, 0.31 eV (33%) for 9 gas reactions that each exchange two to four F for Cl (half of it from InF₃ alone) and 0.33 eV (35%) for 4 reactions that form gaseous acetylacetonates. In the first two groups its values mostly lie above the enthalpies. On r²SCAN+rVV10's structures the four shares were 4, 8, 50 and 52% in HSE06-D3(BJ); 11, 10, 39 and 46% in rev-vdW-DF2; 43, 42, 41 and 53% in RPBE; 4, 5, 35 and 24% in ωB97M-V.", "Energies are electronic ones, extrapolated to no smearing, with no zero-point, thermal or entropy terms and no spin–orbit coupling. They hold for this slab and coverage, and the slab's size wasn't varied for this case.", "These are differences between minima. No barrier was calculated, nor any decomposition of the ligands, and each gas is the one written molecule, though some would condense or form larger ones."], "values": [{"quantity": "energy to take up the last ligand from its acid", "definition": "[the surface with 2 acnac on its Sn atom and 2 F fewer] + Hacnac → [the surface with 3 acnac on its Sn atom and 3 F fewer] + HF", "eV": {"r²SCAN+rVV10": -0.08, "HSE06-D3(BJ)": -0.04, "rev-vdW-DF2": -0.1, "RPBE": 1.02, "ωB97M-V": -0.23}, "agreement": "The 4 methods with dispersion agree on the sign, and span 0.19 eV. RPBE, without dispersion, has the opposite sign to r²SCAN+rVV10."}, {"quantity": "energy for the atom to leave with its ligands", "definition": "[the surface with 3 acnac on its Sn atom and 3 F fewer] → [the surface without its Sn atom and 4 F] + SnF(acnac)₃", "eV": {"r²SCAN+rVV10": 5.36, "HSE06-D3(BJ)": 5.03, "rev-vdW-DF2": 4.52, "RPBE": 1.66, "ωB97M-V": 5.36}, "agreement": "The 4 methods with dispersion agree on the sign, and span 0.84 eV, or 16% of r²SCAN+rVV10's value. RPBE, without dispersion, has the same sign as r²SCAN+rVV10."}, {"quantity": "energy for the atom to leave as its plain halide", "definition": "[the starting surface] → [the surface without its Sn atom and 4 F] + SnF₄", "eV": {"r²SCAN+rVV10": 4.56, "HSE06-D3(BJ)": 4.04, "rev-vdW-DF2": 3.28, "RPBE": 1.47, "ωB97M-V": 4.3}, "agreement": "The 4 methods with dispersion agree on the sign, and span 1.28 eV, or 28% of r²SCAN+rVV10's value. RPBE, without dispersion, has the same sign as r²SCAN+rVV10."}, {"quantity": "energy of the whole removal from this site", "definition": "[the starting surface] + 3 Hacnac → [the surface without its Sn atom and 4 F] + SnF(acnac)₃ + 3 HF", "eV": {"r²SCAN+rVV10": 4.32, "HSE06-D3(BJ)": 3.83, "rev-vdW-DF2": 3.27, "RPBE": 2.42, "ωB97M-V": 3.97}, "agreement": "The 4 methods with dispersion agree on the sign, and span 1.05 eV, or 24% of r²SCAN+rVV10's value. RPBE, without dispersion, has the same sign as r²SCAN+rVV10."}, {"quantity": "energy of the whole removal from the bulk crystal", "definition": "[one Sn atom's share of the bulk crystal] + 3 Hacnac → SnF(acnac)₃ + 3 HF", "eV": {"r²SCAN+rVV10": 1.88, "HSE06-D3(BJ)": 1.53, "rev-vdW-DF2": 1.46, "RPBE": 1.24, "ωB97M-V": 1.64}, "agreement": "The 4 methods with dispersion agree on the sign, and span 0.42 eV, or 22% of r²SCAN+rVV10's value. RPBE, without dispersion, has the same sign as r²SCAN+rVV10."}], "notes": ["With 2 acnac, the Sn atom has moved 2.9 Å from its site, and is already partly removed.", "In the search for the surface with 3 acnac on its Sn atom and 3 F fewer, the learned potential met a form 0.53 eV below the given one, in which a ligand was no longer bonded to the reacting atom, and which DFT didn't calculate. That form was passed over, so the state may be metastable.", "With 3 acnac, the Sn atom has moved 3.3 Å from its site, and is already partly removed."], "states": {"about": "All of these are r²SCAN+rVV10's, unless a key names another method. An atom's number is its place in the cell, and a bonded neighbour is any atom within about 1.3 times the sum of the covalent radii. A slab's gap and edges are those of the whole thin slab at its k-points, surface states and underside included, so they aren't the material's own. Where a molecule has no bound empty level, its LUMO is a state of its box. The dipole is the whole cell's, and is positive where its positive end is on top. Numbers differ from state to state. Positions are those of the reacting atom, its ligands and their bonded neighbours, or of the atoms around a vacancy, with the vacuum along +z.", "each": [{"state": "the starting surface", "formula": "Sn₃₀F₁₂₀", "bonded_neighbours_Å": {"Sn13": "F79 1.87, F80 1.89, F78 2.03, F83 2.03, F117 2.03, F92 2.03"}, "bonds_that_tie_it_to_the_surface_Å": {"Sn13": [2.03, 2.03, 2.03, 2.03]}, "bader_charges_e": {"Sn13": 2.87}, "gap_eV": {"r²SCAN+rVV10": 4.47, "HSE06-D3(BJ)": 5.94}, "band_edges_from_the_vacuum_eV": {"r²SCAN+rVV10": {"highest_filled": -11.32, "lowest_empty": -6.85}, "HSE06-D3(BJ)": {"highest_filled": -12.55, "lowest_empty": -6.61}}, "dipole_e_Å": 0.0, "positions_Å": "Sn13 6.42 0.00 15.54; F78 7.06 1.93 15.56; F79 6.42 0.00 17.41; F80 6.42 0.00 13.65; F83 8.35 -0.64 15.56; F92 5.78 -1.93 15.56; F117 4.49 0.64 15.56"}, {"state": "the surface with 2 acnac on its Sn atom and 2 F fewer", "formula": "Sn₃₀C₁₀H₁₆N₂O₂F₁₁₈", "other_starts_relaxed_by_dft_lie_higher_by_eV": [0.39, 0.41, 0.55], "bonded_neighbours_Å": {"Sn13": "N155 2.02, N170 2.05, O164 2.04, O149 2.04, F91 2.17, F82 2.18"}, "bonds_that_tie_it_to_the_surface_Å": {"Sn13": [2.17, 2.18]}, "ligands'_bonds_to_metal_atoms_Å": ["acnac: O149–Sn13 2.04, N155–Sn13 2.02", "acnac: O164–Sn13 2.04, N170–Sn13 2.05"], "rise_from_its_starting_place_Å": 2.45, "bader_charges_e": {"Sn13": 2.56, "O149": -1.24, "N155": -1.36, "O164": -1.24, "N170": -1.33, "sum over the ligands": -0.78}, "gap_eV": {"r²SCAN+rVV10": 1.5, "HSE06-D3(BJ)": 2.24}, "dipole_e_Å": 2.01}, {"state": "the surface with 3 acnac on its Sn atom and 3 F fewer", "formula": "Sn₃₀C₁₅H₂₄N₃O₃F₁₁₇", "other_starts_relaxed_by_dft_lie_higher_by_eV": [0.22, 0.22, 0.3, 0.96], "bonded_neighbours_Å": {"Sn13": "O163 2.05, O148 2.06, O178 2.22, F77 2.05, N154 2.06, N169 2.07"}, "bonds_that_tie_it_to_the_surface_Å": {"Sn13": [2.05]}, "ligands'_bonds_to_metal_atoms_Å": ["acnac: O148–Sn13 2.06, N154–Sn13 2.06", "acnac: O163–Sn13 2.05, N169–Sn13 2.07", "acnac: O178–Sn10 2.21, O178–Sn13 2.22, N184–Sn10 2.07"], "rise_from_its_starting_place_Å": 2.82, "bader_charges_e": {"Sn13": 2.56, "O148": -1.25, "N154": -1.35, "O163": -1.24, "N169": -1.35, "O178": -1.26, "N184": -1.31, "sum over the ligands": -1.26}, "gap_eV": {"r²SCAN+rVV10": 2.15, "HSE06-D3(BJ)": 2.9}, "band_edges_from_the_vacuum_eV": {"r²SCAN+rVV10": {"highest_filled": -5.77, "lowest_empty": -3.62}, "HSE06-D3(BJ)": {"highest_filled": -6.24, "lowest_empty": -3.33}}, "dipole_e_Å": 2.92, "positions_Å": "Sn10 7.72 3.90 16.23; Sn13 6.11 1.68 18.36; F77 6.13 2.53 16.49; O148 6.80 1.37 20.27; C149 7.01 0.19 20.81; C150 7.21 0.24 22.29; C151 7.10 -0.99 20.11; C152 7.04 -1.17 18.70; C153 7.53 -2.47 18.18; N154 6.61 -0.26 17.85; H155 7.37 -0.75 22.71; H156 6.35 0.71 22.76; H157 8.08 0.88 22.51; H158 7.35 -1.87 20.68; H159 6.91 -3.28 18.56; H160 8.56 -2.63 18.53; H161 7.52 -2.49 17.10; H162 6.64 -0.54 16.87; O163 6.00 3.64 18.93; C164 5.13 4.16 19.74; C165 5.42 5.58 20.11; C166 4.00 3.52 20.21; C167 3.48 2.31 19.73; C168 2.07 1.96 20.11; N169 4.14 1.48 18.94; H170 6.45 5.65 20.49; H171 4.73 5.96 20.85; H172 5.35 6.19 19.21; H173 3.36 4.09 20.87; H174 1.39 2.52 19.47; H175 1.88 2.24 21.14; H176 1.86 0.90 19.96; H177 3.57 0.75 18.53; O178 8.14 2.37 17.77; C179 9.17 2.43 18.62; C180 9.79 1.15 18.99; C181 9.62 3.63 19.09; C182 9.10 4.90 18.77; C183 9.65 6.07 19.51; N184 8.20 5.11 17.84; H185 10.20 0.67 18.10; H186 10.60 1.29 19.70; H187 9.06 0.45 19.39; H188 10.46 3.60 19.77; H189 10.57 6.39 19.02; H190 8.96 6.92 19.50; H191 9.89 5.79 20.54; H192 8.00 6.10 17.69"}, {"state": "Hacnac", "formula": "C₅H₉NO", "bonded_neighbours_Å": {"H1": "N8 1.02"}, "bader_charges_e": {"H1": 0.51, "O2": -1.21, "N8": -1.28}}, {"state": "HF", "formula": "HF", "bonded_neighbours_Å": {"H1": "F2 0.92"}, "bader_charges_e": {"H1": 0.72, "F2": -0.72}}, {"state": "the surface without its Sn atom and 4 F", "formula": "Sn₂₉F₁₁₆", "other_starts_relaxed_by_dft_lie_higher_by_eV": [0.0, 0.07, 0.16], "bonded_neighbours_Å": {"F82": "Sn4 1.90", "F78": "Sn21 1.90", "F77": "Sn10 1.86", "F79": "Sn20 1.90", "Sn21": "F113 1.88, F78 1.90, F114 1.92, F123 2.08, F112 2.10, F143 2.13", "Sn15": "F92 1.86, F93 1.88, F102 2.00, F124 2.01, F91 2.04", "Sn10": "F77 1.86, F70 1.88, F67 2.00, F68 2.01, F69 2.04", "Sn20": "F105 1.89, F79 1.90, F111 2.02, F75 2.03, F99 2.04, F110 2.04"}, "gap_eV": {"r²SCAN+rVV10": 3.42, "HSE06-D3(BJ)": 4.88}, "dipole_e_Å": 0.05, "positions_Å": "Sn10 7.72 16.62 15.20; Sn15 5.11 9.08 15.18; Sn20 5.14 15.41 11.73; Sn21 2.71 14.12 15.61; F77 7.22 15.30 16.40; F78 4.50 13.52 15.63; F79 5.30 15.49 13.62; F82 8.34 12.18 15.63"}, {"state": "SnF(acnac)₃", "formula": "SnC₁₅H₂₄N₃O₃F", "other_starts_relaxed_by_dft_lie_higher_by_eV": [0.01], "bonded_neighbours_Å": {"Sn1": "F2 1.96, N24 2.11, N39 2.11, N9 2.11, O3 2.14, O18 2.14"}, "bader_charges_e": {"Sn1": 2.57, "F2": -0.77, "O3": -1.24, "N9": -1.32, "O18": -1.25, "N24": -1.33, "O33": -1.26, "N39": -1.31}, "homo_lumo_gap_eV": {"r²SCAN+rVV10": 3.26, "HSE06-D3(BJ)": 4.06}, "positions_Å": "Sn1 9.57 9.64 10.46; F2 7.74 8.94 10.49; O3 8.89 10.82 8.82; C4 9.24 12.01 8.51; C5 8.30 12.73 7.59; C6 10.41 12.64 8.94; C7 11.40 12.05 9.73; C8 12.65 12.82 10.02; N9 11.30 10.85 10.26; H10 8.11 12.11 6.71; H11 7.34 12.86 8.09; H12 8.68 13.70 7.27; H13 10.59 13.65 8.58; H14 12.80 13.64 9.30; H15 12.59 13.25 11.02; H16 13.53 12.17 9.99; H17 12.10 10.51 10.77; O18 8.72 11.30 11.52; C19 8.08 11.22 12.62; C20 7.12 12.35 12.88; C21 8.23 10.21 13.57; C22 9.14 9.16 13.48; C23 9.29 8.23 14.65; N24 9.89 8.92 12.42; H25 6.32 12.30 12.13; H26 6.69 12.31 13.87; H27 7.64 13.30 12.74; H28 7.64 10.28 14.47; H29 8.66 7.35 14.49; H30 10.32 7.88 14.75; H31 8.98 8.71 15.58; H32 10.57 8.18 12.50; O33 11.92 8.30 10.89; C34 12.63 7.85 9.95; C35 14.09 7.58 10.26; C36 12.15 7.57 8.66; C37 10.81 7.63 8.29; C38 10.41 7.04 6.96; N39 9.82 8.13 9.02; H40 14.15 6.82 11.04; H41 14.64 7.23 9.39; H42 14.55 8.48 10.65; H43 12.84 7.16 7.94; H44 9.63 6.29 7.10; H45 9.99 7.82 6.32; H46 11.25 6.58 6.45; H47 8.91 8.01 8.59"}, {"state": "SnF₄", "formula": "SnF₄", "bonded_neighbours_Å": {"Sn1": "F5 1.88, F4 1.88, F2 1.88, F3 1.88"}, "bader_charges_e": {"Sn1": 2.72, "F5": -0.68}}]}, "run_times": ["r²SCAN+rVV10 relaxation in our DFT code, with the learned potential PET-MAD choosing the steps, 19 runs (145 to 192 atoms): 55 to 389 s each on 16 vCPUs (AMD EPYC, AMD EPYC 9755, Intel Xeon).", "r²SCAN+rVV10 single point in our DFT code, with a search for lower electronic states, 19 runs (145 to 192 atoms): 74 to 241 s each on 16 vCPUs (AMD EPYC, AMD EPYC 9755, Intel Xeon).", "search for low forms with the learned potential PET-MAD and D3(BJ), 9 runs (145 to 192 atoms): 1,946 to 8,498 s each on 16 vCPUs (AMD EPYC, Intel Xeon).", "search for low forms with the learned potential PET-MAD and D3(BJ) (150 atoms): 3,029 s on 32 vCPUs (AMD EPYC).", "rev-vdW-DF2 single point in our DFT code, with a search for lower electronic states, 5 runs (145 to 192 atoms): 54 to 221 s each on 16 vCPUs (AMD EPYC, AMD EPYC 9755).", "RPBE single point in our DFT code, with a search for lower electronic states, 5 runs (145 to 192 atoms): 41 to 239 s each on 16 vCPUs (AMD EPYC, AMD EPYC 9755, Intel Xeon).", "HSE06-D3(BJ) single point in our DFT code, with a search for lower electronic states, 2 runs (145 to 150 atoms): 19 to 20 s each on one H200.", "ωB97M-V single point in our DFT code, with a search for lower electronic states, 2 runs (145 to 150 atoms): 34 to 40 s each on one H200.", "HSE06-D3(BJ) single point in our DFT code, with a search for lower electronic states, 2 runs (178 to 192 atoms): 21 to 24 s each on one H100.", "ωB97M-V single point in our DFT code, with a search for lower electronic states, 2 runs (178 to 192 atoms): 54 to 57 s each on one H100.", "search for a molecule's low forms with the learned potential OrbMol-v2, 4 runs (2 to 47 atoms): 13 to 550 s each on 8 vCPUs (AMD EPYC, Intel Xeon).", "r²SCAN+rVV10 relaxation of a molecule in our DFT code, with the learned potential OrbMol-v2 choosing the steps, 5 runs (2 to 47 atoms): 12 to 234 s each on 16 vCPUs (AMD EPYC).", "r²SCAN+rVV10 single point of a molecule in our DFT code, with a search for lower electronic states, 3 runs (2 to 16 atoms): 32 to 53 s each on 8 vCPUs (AMD EPYC).", "rev-vdW-DF2 single point of a molecule in our DFT code, with a search for lower electronic states, 3 runs (2 to 16 atoms): 18 to 33 s each on 8 vCPUs (AMD EPYC).", "RPBE single point of a molecule in our DFT code, with a search for lower electronic states, 3 runs (2 to 16 atoms): 9 to 18 s each on 8 vCPUs (AMD EPYC).", "HSE06-D3(BJ) single point of a molecule in our DFT code, with a search for lower electronic states, 2 runs (5 to 16 atoms): 10 to 19 s each on one H200.", "ωB97M-V single point of a molecule in our DFT code, with a search for lower electronic states, 2 runs (5 to 16 atoms): 13 to 20 s each on one H200.", "HSE06-D3(BJ) single point of a molecule in our DFT code, with a search for lower electronic states (2 atoms): 19 s on 8 vCPUs (AMD EPYC).", "ωB97M-V single point of a molecule in our DFT code, with a search for lower electronic states (2 atoms): 66 s on 8 vCPUs (AMD EPYC).", "r²SCAN+rVV10 single point of a molecule in our DFT code, with a search for lower electronic states, 2 runs (47 atoms): 83 to 181 s each on 16 vCPUs (AMD EPYC, Intel Xeon).", "rev-vdW-DF2 single point of a molecule in our DFT code, with a search for lower electronic states (47 atoms): 110 s on 16 vCPUs (Intel Xeon).", "RPBE single point of a molecule in our DFT code, with a search for lower electronic states (47 atoms): 39 s on 16 vCPUs (AMD EPYC).", "HSE06-D3(BJ) single point of a molecule in our DFT code, with a search for lower electronic states (47 atoms): 16 s on one H100.", "ωB97M-V single point of a molecule in our DFT code, with a search for lower electronic states (47 atoms): 38 s on one H100.", "HSE06-D3(BJ) single point in our DFT code, with a search for lower electronic states (145 atoms): 587 s on 16 vCPUs (Intel Xeon 6975P-C).", "ωB97M-V single point in our DFT code, with a search for lower electronic states (145 atoms): 1,337 s on 16 vCPUs (AMD EPYC).", "r²SCAN+rVV10 single point of the bulk crystal in our DFT code, with a search for lower electronic states (5 atoms): 7 s on 16 vCPUs (AMD EPYC).", "rev-vdW-DF2 single point of the bulk crystal in our DFT code, with a search for lower electronic states (5 atoms): 5 s on 16 vCPUs (AMD EPYC).", "RPBE single point of the bulk crystal in our DFT code, with a search for lower electronic states (5 atoms): 6 s on 16 vCPUs (AMD EPYC).", "HSE06-D3(BJ) single point of the bulk crystal in our DFT code, with a search for lower electronic states (5 atoms): 16 s on one H200.", "ωB97M-V single point of the bulk crystal in our DFT code, with a search for lower electronic states (5 atoms): 18 s on one H100."]}